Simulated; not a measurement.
{"formula": "CaNi4Al8", "space_group": "I4/mmm", "property": "plasma frequency and Fermi velocity", "method": {"name": "r²SCAN", "program": "The DFT code and BoltzTraP2 26.3.1", "known_error": "In our tests on 28 metals, its plasma frequencies missed the measured ones by 13% in the median and were mostly too high, most of all in the magnets Fe and FeSn, at 1.7 and 2.6 times the measured."}, "notes": ["BoltzTraP2 interpolated the bands from 120 irreducible k-points. The sums over the Fermi surface are at 300 K, without spin–orbit coupling. The plasma frequency is Drude's, unscreened. All electrons are taken to have one mean free path λ, which isn't calculated. Correlations that make electrons heavier are left out."], "structure": {"cell": {"a": 8.561, "c": 5.046}, "sites": [["Ca", "2a", 0, 0, 0], ["Ni", "8f", 0.25, 0.25, 0.25], ["Al", "8i", 0.3435, 0, 0], ["Al", "8j", 0.2764, 0.5, 0]], "relaxed_in": "r²SCAN", "starting_structure": "a calculated one from the Alexandria database"}, "values": {"plasma_frequency_eV": 4.09, "rms_fermi_velocity_1e5_m_per_s": 5.52, "resistivity_times_mean_free_path_1e-16_ohm_m2": 18.1, "lowest_plasma_frequency_eV": 3.5, "highest_plasma_frequency_eV": 4.36, "resistivity_times_mean_free_path_along_best_axis_1e-16_ohm_m2": 16.6, "resistivity_times_mean_free_path_along_worst_axis_1e-16_ohm_m2": 22.0}, "ground_state": {"method": "r²SCAN", "program": "dft", "energy_above_hull_meV_per_atom": 28, "magnetic_order": "none"}, "notes_on_the_results": {"notes": ["The plasma frequency is 4.36 eV in the ab plane and 3.50 along c, with a root mean square of 4.09. On their own k-mesh, these sums have 0.30 states per eV and atom at the Fermi level.", "The resistivity times λ is 16.6 × 10⁻¹⁶ Ω m² in the ab plane and 22.0 along c, with a harmonic mean of 18.1."]}, "run_times": {"this_property": ["r²SCAN single point with band energies (13 atoms, 256 k-points, bands at 51 k-points): 15 s on 4 vCPUs (AMD EPYC).", "r²SCAN single point with band energies, 2 runs (13 atoms, 256 k-points): 9 s (bands at 120 k-points) and 11 s (bands at 320 k-points) on 16 vCPUs (AMD EPYC).", "BoltzTraP2, band interpolation and Boltzmann transport, 2 runs (13 atoms, 7 bands): 5 s (51 irreducible k-points) and 5 s (120 irreducible k-points) on 4 vCPUs (Intel Xeon).", "Together these used 7.0 vCPU-minutes."]}}